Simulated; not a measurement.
{"formula": "K2RaPb4", "space_group": "C2/c", "property": "relaxed structure and formation energy", "method": {"name": "r²SCAN", "program": "our DFT code", "known_error": "On alloys and other crystals with few anions or none in our tests, it missed measured formation enthalpies by 0.05 eV per atom and volumes by 1.5% on average."}, "notes": ["A learned potential took the relaxation's first steps, and DFT finished it. No distortion of lower symmetry was looked for, except any that an order of spins or orbitals brings, so the crystal may be unstable against one.", "The hull is built from a list of measured and predicted phases of these elements, in the same method. Most of those were relaxed by a learned potential and then loosely by DFT, which in a few left the potential's cell as it was.", "Without spin–orbit coupling, which lowers free atoms of Tl, Pb, Bi and Po, the cohesive energy is too high.", "A label such as Pb1 counts that element's sites, in the structure's order.", "The formation energy is relative to bcc K, bcc Ra and fcc Pb.", "Our list of phases has no other structure of this formula, so none was compared.", "Nearly all the compounds of Ra from which the hull is built are copies of like elements' compounds, so a missing competing phase is likelier than usual.", "Radium has no stable isotope, so this crystal is radioactive."], "caution": "Some of these results are doubtful; see the notes after them.", "values": {"formation_energy_eV_per_atom": -0.443, "energy_above_hull_meV_per_atom": 12, "cohesive_energy_eV_per_atom": 2.51, "band_gap_eV": 0.0, "states_at_fermi_level_per_eV_per_atom": null, "unenhanced_sommerfeld_coefficient_mJ_per_K2_per_mol_of_atoms": null, "density_g_per_cm3": 6.83, "volume_Å3_per_atom": 39.37, "magnetic_order": "none", "formation_energy_with_spin_orbit_eV_per_atom": -0.483, "band_gap_with_spin_orbit_eV": 0.0, "states_at_fermi_level_with_spin_orbit_per_eV_per_atom": null, "dimensions_of_bonding": 3, "is_polar": false, "nearest_neighbours_Å": {"Pb–Pb": 3.11, "K–Pb": 3.58, "Ra–Pb": 3.84}, "neighbours": {"K": "6 Pb at 3.58 to 4.01 Å, 5 K (2 at 3.76, 2 at 4.32 and 1 at 4.39 Å) and 1 Ra at 4.44 Å [1 more Pb at 4.54 Å]", "Ra": "12 Pb at 3.84 to 4.09 Å and 2 K at 4.44 Å", "Pb1": "3 Pb (1 at 3.11, 1 at 3.12 and 1 at 3.14 Å), 2 K at 3.58 and 4.01 Å and 4 Ra at 3.84 to 4.06 Å", "Pb2": "4 Pb (1 at 3.11, 1 at 3.12 and 2 at 3.54 Å, the nearest two 119° apart), 4 K at 3.58 to 3.88 Å and 2 Ra at 3.88 and 4.09 Å [1 more K at 4.54 Å]"}, "lowest_mixture_of_other_formulas": [{"formula": "KPb", "space_group": "I4_1/acd", "share_of_atoms": 0.571, "formation_energy_eV_per_atom": -0.368, "structure_is_from": "the Materials Project"}, {"formula": "RaPb2", "space_group": "P-3m1", "share_of_atoms": 0.429, "formation_energy_eV_per_atom": -0.572, "structure_is_by_analogy": true}], "energy_above_that_mixture_meV_per_atom": 12}, "structure": {"cell": {"a": 21.053, "b": 7.434, "c": 7.059, "beta": 93.95}, "sites": [["K", "8f", 0.1993, 0.0877, 0.2005], ["Ra", "4e", 0, 0.2692, 0.25], ["Pb", "8f", 0.0747, 0.2277, 0.7708], ["Pb", "8f", 0.1491, 0.4824, 0.5165]], "relaxed_in": "r²SCAN", "before_relaxation": {"source": "a guess, made by putting other elements into another crystal's structure, with its cell estimated from like compounds, by learned potentials and a fit to DFT's volumes", "space_group": "C2/c", "cell": {"a": 20.953, "b": 7.48, "c": 7.007, "beta": 92.79}, "sites": [["K", "8f", 0.198, 0.0934, 0.2142], ["Ra", "4e", 0, 0.264, 0.25], ["Pb", "8f", 0.0745, 0.2323, 0.7656], ["Pb", "8f", 0.1477, 0.4841, 0.5074]]}}, "notes_on_the_results": {"notes": ["The values with spin–orbit coupling rest on a further run, with no atom moved. All the others leave it out. In our tests on six compounds, our DFT code and VASP differed by 0.01 eV per atom on average in the coupling's effect on the formation energy. Its states at the Fermi level have no value with spin–orbit coupling, since the further runs, on their own k-points, don't agree well enough with the ground state.", "The relaxed crystal is itself among the listed phases, one built by analogy with a form of K₂BaPb₄.", "No moments survive from a start with parallel spins.", "Any gap is under 0.05 eV, as the valence and conduction bands touch or nearly do.", "With spin–orbit coupling it has no gap, as the valence and conduction bands overlap by at least 0.03 eV. Without it there is none, as they touch.", "Its bands, in r²SCAN, touch or overlap only slightly, and that functional can close a real gap.", "No value is given for the states at the Fermi level or the Sommerfeld coefficient, since the k-mesh may be too coarse for them."]}, "run_times": {"relaxation_and_ground_state": ["The learned potential PET-MAD, first guess at the structure, which DFT may not use (14 atoms): 7 s on 4 vCPUs (AMD EPYC).", "Our DFT code, r²SCAN single point, 3 runs (14 atoms): from 13 s (24 k-points, light settings) to 78 s (25 k-points, spin-polarised) on 4 vCPUs (Intel Xeon), summing to 2.0 min.", "Our DFT code, r²SCAN relaxation, 3 runs (14 atoms): from 29 s (75 k-points, 2 steps) to 2.4 min (75 k-points, 11 steps) on 16 vCPUs (Intel Xeon), summing to 5.0 min.", "Our DFT code, r²SCAN single point with band energies, 3 runs (14 atoms, 48 k-points): from 15 s (bands at 25 k-points) to 38 s (bands at 95 k-points) on 16 vCPUs (Intel Xeon), summing to 81 s.", "Our DFT code, r²SCAN single point with density of states (14 atoms, 36 k-points, 288-point k-mesh for the density of states): 35 s on 16 vCPUs (Intel Xeon).", "Our DFT code, r²SCAN+SOC single point with density of states (14 atoms, 36 k-points, 288-point k-mesh for the density of states): 6.9 min on 16 vCPUs (Intel Xeon).", "Our DFT code, r²SCAN+SOC single point with band energies, 2 runs (14 atoms, 36 k-points): 2.8 min (bands at 12 k-points) and 58 min (with a search for the band edges over many further k-points) on 16 vCPUs (Intel Xeon).", "Together these used 20 vCPU-hours."]}}